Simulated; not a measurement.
{"formula": "CaYIO6", "space_group": "P-31c", "property": "Bader charges", "method": {"name": "r²SCAN, with Bader's analysis of the density", "program": "our DFT code", "known_error": "In our tests on over 100 crystals, our DFT code's and VASP's mean charges of an element differed by 0.01 e in the median, and by about 0.3 e at most, in perchlorates, where our DFT code's match a calculation with all the electrons."}, "notes": ["A Bader charge is not an oxidation state: in a salt it's usually smaller, and in an alloy it also counts how the atoms share the space.", "Our own script averages the atoms' charges, and gives any maximum of the density on a bond between two like atoms of a non-metal or metalloid to those atoms.", "The values leave out spin–orbit coupling.", "The remaining notes are on the crystal's structure and ground state.", "The gap in r²SCAN is typically 20 to 30% too narrow, by our tests."], "structure": {"cell": {"a": 5.562, "c": 9.432}, "sites": [["Ca", "2b", 0, 0, 0], ["Y", "2c", "1/3", "2/3", 0.25], ["I", "2d", "2/3", "1/3", 0.25], ["O", "12i", 0.0512, 0.3887, 0.6377]], "relaxed_in": "r²SCAN", "starting_structure": "a calculated one from the Alexandria database"}, "values": {"mean_charges_e": {"Ca": 1.68, "Y": 2.28, "I": 3.66, "O": -1.27}, "mean_basin_volumes_Å3": {"Ca": 12.7, "Y": 12.9, "I": 8.3, "O": 15.4}}, "ground_state": {"method": "r²SCAN", "program": "our DFT code", "energy_above_hull_meV_per_atom": 41, "magnetic_order": "none"}, "run_times": {"this_property": ["Our DFT code, r²SCAN single point with Bader charges (18 atoms, 196 k-points): 30 s on 4 vCPUs (Intel Xeon)."]}}